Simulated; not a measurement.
{"formula": "GeSi2As4", "space_group": "I-42m", "property": "band gap", "method": {"name": "HSE06, without phonons or spin–orbit coupling, but for the values that name the coupling", "program": "dft", "known_error": "In our tests on 27 semiconductors to which it gave under 1 eV, HSE06 missed the measured gap by 0.2 eV on average."}, "notes": ["HSE06's band edges were sought on its k-mesh, at points where the ground state's bands lie at or near their edges, and where its own levels pointed to a narrower gap. So a place that symmetry doesn't fix is usually taken from those bands, and is only rough.", "In our tests on 16 gaps under 4 eV, HSE06 with the coupling was 0.2 eV narrower than measured on average, and it can be 1 eV narrower in an ionic crystal.", "Coordinates of k are in the reciprocal axes of the conventional cell."], "values": {"band_gap_eV": 0.56, "gap_type": "indirect", "valence_top_at": "Γ", "conduction_bottom_at": "zone-boundary point k = (0, 0, 1)", "least_direct_gap_eV": 0.99, "least_direct_gap_at": "near k = (0, 0, 0.1)", "band_gap_with_spin_orbit_eV": 0.47}, "structure": {"cell": {"a": 5.351, "c": 10.92}, "sites": [["Ge", "2a", 0, 0, 0], ["Si", "4d", 0, 0.5, 0.25], ["As", "8i", 0.2219, 0.2219, 0.3837]], "relaxed_in": "r²SCAN", "starting_structure": "a calculated one from the Alexandria database"}, "ground_state": {"method": "r²SCAN", "program": "dft", "energy_above_hull_meV_per_atom": 70, "band_gap_eV": 0.26, "magnetic_order": "none"}, "notes_on_the_results": {"notes": ["The gap with spin–orbit coupling is HSE06's, less the 0.09 eV that the coupling takes from the gap in r²SCAN on this structure."]}, "run_times": {"this_property": ["HSE06 single point with band energies, 4 runs (7 atoms, 5×5×5 k-mesh): from 20 s (bands at 3 k-points) to 25 s (bands at 6 k-points) on 16 vCPUs (AMD EPYC), summing to 87 s.", "r²SCAN+SOC single point with band energies (7 atoms, 5×5×5 k-mesh, with a search for the band edges over many further k-points): 11 s on 16 vCPUs (AMD EPYC).", "Together these used 26 vCPU-minutes.", "Of these, the runs added for a study of the band edges with spin–orbit coupling (methods run: r²SCAN+SOC) used 2.9 vCPU-minutes.", "A calculation may also rest on runs that weren't added for it."]}}